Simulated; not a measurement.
{"formula": "YMgInGa", "space_group": "Pmmm", "property": "Bader charges", "method": {"name": "r²SCAN, with Bader's analysis of the density", "program": "our DFT code", "known_error": "In our tests on over 100 crystals, our DFT code's and VASP's mean charges of an element differed by 0.01 e in the median, and by about 0.3 e at most, in perchlorates, where our DFT code's match a calculation with all the electrons."}, "notes": ["A Bader charge is not an oxidation state: in a salt it's usually smaller, and in an alloy it also counts how the atoms share the space.", "Our own script averages the atoms' charges, and gives any maximum of the density on a bond between two like atoms of a non-metal or metalloid to those atoms.", "Electrons between the atoms, as in an electride, count as an atom's unless the density has a maximum there."], "structure": {"cell": {"a": 4.346, "b": 4.447, "c": 4.577}, "sites": [["Y", "1a", 0, 0, 0], ["Mg", "1g", 0, 0.5, 0.5], ["In", "1d", 0.5, 0, 0.5], ["Ga", "1f", 0.5, 0.5, 0]], "relaxed_in": "r²SCAN", "starting_structure": "a calculated one from the Alexandria database"}, "values": {"mean_charges_e": {"Y": 1.39, "Mg": 1.36, "In": -1.35, "Ga": -1.39}, "mean_basin_volumes_Å3": {"Y": 17.3, "Mg": 8.2, "In": 33.2, "Ga": 29.8}}, "ground_state": {"method": "r²SCAN", "program": "our DFT code", "energy_above_hull_meV_per_atom": 58, "magnetic_order": "none"}, "run_times": {"this_property": ["Our DFT code, r²SCAN single point with Bader charges (4 atoms, 2,420 k-points): 27 s on 4 vCPUs (AMD EPYC)."]}}